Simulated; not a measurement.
{"property": "XPS core-level shifts at a defect", "host": "bulk hexagonal BN", "formula": "BN", "space_group": "P6_3/mmc", "defect": "B on a site of N next to C on a site of N", "symbol": "B_N–C_N(+1)", "charge": 1, "series": ["Core-level shifts of C in bulk hexagonal BN", "Core-level shifts of the host's atoms around a guest on a site of N next to B on a site of N in bulk hexagonal BN"], "method": "Every value is calculated by DFT, and not measured, in the plane-wave PAW program VASP 6.6.1. The cell has 168 sites, on the measured lattice (Wyckoff, Crystal Structures, volume 1, 1963), with one mean-value k-point, a cutoff of 410 eV and the PAW files B_GW, C and N. The start is the lowest state of this charge in an earlier search of many sites, shapes and spins, in r²SCAN and HSE06. Its relaxation is in the meta-GGA r²SCAN, as a closed shell. That state's bonds, charges and core levels are used to choose at most three atoms, within 5.5 Å of the defect. On that structure, r²SCAN, the screened hybrid HSE06 and the GGA PBEsol give each one's binding energy as the difference of two total energies (ΔSCF), without and with a whole core hole. Its electron leaves the cell, the valence electrons relax, and the atoms and the other core electrons are held. The hole has no spin, and there is no spin–orbit coupling. Such an energy holds a constant of the PAW file, so only its shift is given, from a reference in the same supercell. Our own code aligns each cell with the perfect one by its far atoms' core levels, and takes out the potential of a charged defect's images, as Kumagai and Oba's point charges (Phys. Rev. B 89, 195205) in the crystal's calculated static permittivity. Bader charges are from critic2, with the smooth valence density summed in the whole density's basins, so they can differ from all-electron ones. The warm-ups start from neutral atoms' density, which in a charged cell draws a harmless warning from VASP's mixer (BRMIX).", "definitions": "A positive shift is to a higher binding energy. It's that between two peaks of one sample, with one Fermi level, in the limit of few defects. A defect that moves the Fermi level also moves all the peaks together, which isn't counted. A charged defect's own potential is counted, with no screening by free carriers or by a nearby defect of the other sign. The initial-state part is from the Kohn–Sham core level in the ground state, and the screening part is the rest, which is negative where the electrons screen the hole better than at the reference. The final state is the one that an SCF with a closed shell reached, and there are no satellites, widths or intensities. Few atoms lie beside a dilute defect, so a shift doesn't show that its peak could be seen. A small v is a vacancy.", "lab_check": "This method missed its lab check, whose mark was a mean miss of 25%. On 36 shifts of a host's atom with one or two known bonds changed, r²SCAN's mean miss was 0.63 eV, or 56% of the measured shifts' mean size (59% in HSE06 and 52% in PBEsol). Of the 34 that were measured at 0.3 eV or more, it gave 33 the right sign and 1 almost no shift, but it gave the smaller shift of Si–H in silicon the wrong sign. All are lines of O, C, Si, Ge or As, so no metal's line was checked, and none was measured at a lone defect in a bulk crystal. They are of the same bond at a surface, at an interface or in a film, where its strain, screening and charge differ. Our shift was too large in 13 of the 14 where our defect was charged (mostly O–H), and too small in 15 of the 22 where it was neutral. On 6 shifts between two forms of a guest, mostly in heavily doped or implanted samples, r²SCAN's mean miss was 2.55 eV (89%), with every sign right. Most of that miss is from two shifts in SiO₂ between forms of opposite charge, which it made about 2.5 times too large.", "known_error": "In our tests in r²SCAN, a cell about twice as large moved 35 shifts at 16 charged defects by a mean 0.02 eV (1.5% of their mean size) and at most 0.08, and 12 shifts at 6 neutral ones by a mean 0.04 eV (6%) and at most 0.15, at a deep defect in silicon. A cutoff of 600 eV with harder PAW files for the light elements moved 20 shifts by a mean 0.01 eV (0.7%). Like atoms' core levels in the perfect cells differ by up to 0.04 eV, and mostly by under 0.01, so a shift of under 0.1 eV means little. Searching 61 defects again, with three times the random moves, found a lower state at 7 of their 183 stable charges (4%).", "notes": ["In our test on one pair of gas molecules, the frozen core of this PAW file for B made the B 1s shift 7% larger than all-electron ΔSCF's in PySCF."], "lines": [{"line": "C 1s", "atom": "C2", "which": "the defect's own C", "neighbours_in_r²SCAN": "4 B at 1.47 to 1.71 Å", "Bader_charge_in_r²SCAN_e": -2.27, "against": "the line of C_N(-1) in the same crystal", "shift_eV": {"r²SCAN": 5.75, "HSE06": 5.93, "PBEsol": 5.53}, "agreement_between_methods": "The three methods agree on the sign. They span 0.40 eV, or 7% of their mean size.", "parts_in_r²SCAN_eV": {"initial_state": 6.34, "screening": -0.59}, "alignment_and_images_included_in_r²SCAN_eV": 1.4, "reference_sites_in_r²SCAN": [{"neighbours": "3 B at 1.46 Å", "Bader_charge_e": -2.5}]}, {"line": "B 1s", "atom": "B1", "which": "part of the defect itself, on no site of B's own or sharing one", "neighbours_in_r²SCAN": "3 B at 1.55 to 1.90 Å and 1 C at 1.68 Å", "Bader_charge_in_r²SCAN_e": -0.12, "against": "the line of B in the perfect crystal", "note": "With the hole the far atoms feel only part of the charge that they do of a hole in the perfect crystal (55% in r²SCAN). So some charge may have fallen towards that hole, or another final state may lie close by, and this shift is less sure.", "shift_eV": {"r²SCAN": -0.39, "HSE06": -0.11}, "no_value": {"PBEsol": "With the core hole, the far atoms feel about half of the usual charge or less, by a rough test of ours. So unless a filled defect level is only polarised, the valence band may have given the defect much of an electron, leaving a hole spread over the cell, whose energy this cell can't give."}, "agreement_between_methods": "The two methods agree on the sign. They span 0.28 eV, or 112% of their mean size.", "parts_in_r²SCAN_eV": {"initial_state": 0.78, "screening": -1.17}, "alignment_and_images_included_in_r²SCAN_eV": 0.71, "reference_sites_in_r²SCAN": [{"neighbours": "3 N at 1.45 Å", "Bader_charge_e": 2.22}]}, {"line": "N 1s", "atom": "N14", "which": "of the N at and around the defect, the one with the largest initial-state shift, which is on or near a site of its own, 2.8 Å from the nearest part of the defect", "neighbours_in_r²SCAN": "3 B at 1.45 to 1.49 Å", "Bader_charge_in_r²SCAN_e": -2.18, "against": "the line of N in the perfect crystal", "shift_eV": {"r²SCAN": 1.24, "HSE06": 1.28, "PBEsol": 1.18}, "agreement_between_methods": "The three methods agree on the sign. They span 0.10 eV, or 8% of their mean size.", "parts_in_r²SCAN_eV": {"initial_state": 1.5, "screening": -0.26}, "alignment_and_images_included_in_r²SCAN_eV": 0.66, "reference_sites_in_r²SCAN": [{"neighbours": "3 B at 1.45 Å", "Bader_charge_e": -2.22}]}], "structure_in_r²SCAN": {"shape": "One B lies 0.55 Å from a 3-fold site of N, with 3 B at 1.55 to 1.90 Å and 1 C at 1.68 Å. One C lies 0.35 Å from a 3-fold site of N, with 4 B at 1.47 to 1.71 Å. Those two atoms are 1.68 Å apart.", "largest_force_eV_per_Å": 0.03, "triplet_above_the_closed_shell_at_this_structure_and_k_point_eV": 2.11, "nearest_and_most_shifted_atoms": {"columns": "atom, x, y and z (Å from the defect's middle), Bader charge (e), and initial-state shift (eV; B 1s, C 1s and N 1s) from its own site in the perfect crystal, or for one of the defect's own atoms from its reference", "rows": ["B1 -0.448 -0.706 -0.075 -0.12 +0.78", "C2 0.448 0.706 0.076 -2.27 +6.34", "B3 1.023 -0.616 0.391 +1.61 +1.33", "B4 -0.741 1.736 0.043 +2.16 +1.00", "B5 -2.003 -0.281 -0.104 +1.95 +0.08", "B6 1.917 1.579 0.103 +2.10 +2.10", "B7 -0.439 -2.596 0.128 +1.82 +2.14", "N8 -2.020 1.128 -0.043 -2.22 +0.46", "N9 -0.631 3.155 0.096 -2.21 +1.00", "N10 2.165 -1.320 0.440 -2.24 +1.12", "N11 -3.137 -1.103 -0.005 -2.21 +0.92", "N12 1.879 3.037 0.097 -2.19 +1.29", "N13 3.191 0.909 0.145 -2.21 +1.24", "N14 -1.741 -3.236 0.100 -2.18 +1.50", "N15 0.761 -3.359 0.178 -2.22 +1.31", "B16 0.648 3.831 0.101 +2.22 +1.07", "B17 -3.050 -2.550 0.060 +2.22 +1.19"]}, "references": {"C_N(-1)": "One C lies on a 3-fold site of N, with 3 B at 1.46 Å."}, "primitive_cell_Å": ["2.5040 0.0000 0.0000", "-1.2520 2.1685 0.0000", "0.0000 0.0000 6.6610"], "supercell_matrix": [[-2, 3, -1], [-2, 3, 1], [5, 3, -1]], "nearest_image_Å": 12.8}, "run_times": ["r²SCAN relaxation in VASP, with core levels and a triplet's single point, 2 runs (168 atoms): 270 to 632 s each on 16 vCPUs (AMD EPYC).", "r²SCAN relaxation of the perfect cell in VASP, with core levels (168 atoms): 107 s on 16 vCPUs (AMD EPYC).", "r²SCAN single point in VASP, and its Bader charges in critic2, 3 runs (168 atoms): 109 to 213 s each on 16 vCPUs (AMD EPYC).", "r²SCAN single points without a core hole and with each, in VASP, from a semilocal warm-up, 4 runs (168 atoms): 329 to 498 s each on 16 vCPUs (AMD EPYC, Intel Xeon).", "HSE06 single point without a core hole, in VASP, from a semilocal warm-up, 3 runs (168 atoms): 433 to 569 s each on 16 vCPUs (AMD EPYC, Intel Xeon).", "HSE06 single point with a core hole, in VASP, from a semilocal warm-up, 6 runs (168 atoms): 309 to 462 s each on 16 vCPUs (AMD EPYC, Intel Xeon).", "PBEsol single points without a core hole and with each, in VASP, from a semilocal warm-up, 4 runs (168 atoms): 134 to 211 s each on 16 vCPUs (AMD EPYC, Intel Xeon).", "PBEsol single point without a core hole, in VASP, from a semilocal warm-up (168 atoms): 57 s on 16 vCPUs (AMD EPYC)."]}